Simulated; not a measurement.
{"formula": "SbTe", "space_group": "P-3m1", "property": "shifts of the vibrations at Γ with pressure", "method": {"name": "harmonic modes at Γ, from force constants by displacements in r²SCAN+rVV10, in cells with 2% less and more volume, with the shape and atoms relaxed", "program": "The DFT code, with our own scripts for the modes and their slopes", "known_error": "In our only test on a metal, Sb, the slope was nearly twice the measured one, while in 14 insulators without moments, half of 62 measured slopes, all under 10 cm⁻¹ per GPa, were met within 0.4."}, "notes": ["A Grüneisen parameter is −d ln ν/d ln V, and a slope is that times the frequency over the bulk modulus, both at zero pressure and 0 K.", "Under 50 cm⁻¹ neither a Grüneisen parameter nor a slope counts as a value, since a small error in the forces can change them much.", "In our tests, two codes' Grüneisen parameters differed by up to 0.15 for lines above 170 cm⁻¹, and mostly by up to 0.4 for those from 90 to 150, and none under 90 was compared. For a line near 90 cm⁻¹ that pressure softens fast, they were −5.9 and −4.4.", "The k-points can move a metal's low modes far: in our tests a denser mesh raised one by half in one metal, and made a large imaginary one real in another.", "The values leave out spin–orbit coupling."], "caution": "Some of these results are doubtful; see the notes after them.", "values": {"highest_mode_slope_cm-1_per_GPa": -0.7, "highest_mode_gruneisen_parameter": -0.12, "least_gruneisen_parameter_of_modes_from_50_cm-1": -0.12, "modes": [{"frequency_cm-1": 16, "symmetry": "Eg", "allowed_in": "Raman", "gruneisen_parameter": null, "slope_cm-1_per_GPa": null, "kinetic_energy_and_motion": "Sb 52%, Te 48%"}, {"frequency_cm-1": 24, "symmetry": "A1g", "allowed_in": "Raman", "gruneisen_parameter": null, "slope_cm-1_per_GPa": null, "kinetic_energy_and_motion": "Te 61%, Sb 39%"}, {"frequency_cm-1": 29, "symmetry": "Eu", "allowed_in": "infrared", "gruneisen_parameter": null, "slope_cm-1_per_GPa": null, "kinetic_energy_and_motion": "Sb 95%"}, {"frequency_cm-1": 35, "symmetry": "A2u", "allowed_in": "infrared", "gruneisen_parameter": null, "slope_cm-1_per_GPa": null, "kinetic_energy_and_motion": "Sb 87%"}, {"frequency_cm-1": 46, "symmetry": "Eu", "allowed_in": "infrared", "gruneisen_parameter": null, "slope_cm-1_per_GPa": null, "kinetic_energy_and_motion": "Sb 56%, Te 44%"}, {"frequency_cm-1": 47, "symmetry": "Eg", "allowed_in": "Raman", "gruneisen_parameter": null, "slope_cm-1_per_GPa": null, "kinetic_energy_and_motion": "Sb 57%, Te 43%"}, {"frequency_cm-1": 65, "symmetry": "A2u", "allowed_in": "infrared", "gruneisen_parameter": 1.5, "slope_cm-1_per_GPa": 3.4, "kinetic_energy_and_motion": "Te 62%, Sb 38%"}, {"frequency_cm-1": 68, "symmetry": "A1g", "allowed_in": "Raman", "gruneisen_parameter": 1.5, "slope_cm-1_per_GPa": 3.4, "kinetic_energy_and_motion": "Te 64%, Sb 36%"}, {"frequency_cm-1": 75, "symmetry": "Eu", "allowed_in": "infrared", "gruneisen_parameter": 1.9, "slope_cm-1_per_GPa": 4.8, "kinetic_energy_and_motion": "Sb 54%, Te 46%; stretches Sb–Te"}, {"frequency_cm-1": 89, "symmetry": "Eg", "allowed_in": "Raman", "gruneisen_parameter": 3.2, "slope_cm-1_per_GPa": 9.8, "kinetic_energy_and_motion": "Te 55%, Sb 45%; stretches Sb–Te"}, {"frequency_cm-1": 102, "symmetry": "Eu", "allowed_in": "infrared", "gruneisen_parameter": 0.4, "slope_cm-1_per_GPa": 1.4, "kinetic_energy_and_motion": "Te 99%"}, {"frequency_cm-1": 102, "symmetry": "Eg", "allowed_in": "Raman", "gruneisen_parameter": 0.5, "slope_cm-1_per_GPa": 1.8, "kinetic_energy_and_motion": "Te 96%"}, {"frequency_cm-1": 110, "symmetry": "Eg", "allowed_in": "Raman", "gruneisen_parameter": 0.4, "slope_cm-1_per_GPa": 1.6, "kinetic_energy_and_motion": "Te 58%, Sb 42%; stretches Sb–Te"}, {"frequency_cm-1": 110, "symmetry": "Eu", "allowed_in": "infrared", "gruneisen_parameter": 0.7, "slope_cm-1_per_GPa": 2.5, "kinetic_energy_and_motion": "Te 56%, Sb 44%; stretches Sb–Te"}, {"frequency_cm-1": 112, "symmetry": "A2u", "allowed_in": "infrared", "gruneisen_parameter": 0.4, "slope_cm-1_per_GPa": 1.6, "kinetic_energy_and_motion": "Te 98%; stretches Sb–Te"}, {"frequency_cm-1": 116, "symmetry": "A1g", "allowed_in": "Raman", "gruneisen_parameter": 0.6, "slope_cm-1_per_GPa": 2.2, "kinetic_energy_and_motion": "Te 100%"}, {"frequency_cm-1": 152, "symmetry": "Eg", "allowed_in": "Raman", "gruneisen_parameter": 0.1, "slope_cm-1_per_GPa": 0.6, "kinetic_energy_and_motion": "Sb 100%; stretches Sb–Sb"}, {"frequency_cm-1": 152, "symmetry": "A2u", "allowed_in": "infrared", "gruneisen_parameter": -0.1, "slope_cm-1_per_GPa": -0.3, "kinetic_energy_and_motion": "Sb 59%, Te 41%; stretches Sb–Te"}, {"frequency_cm-1": 164, "symmetry": "A1g", "allowed_in": "Raman", "gruneisen_parameter": 0.4, "slope_cm-1_per_GPa": 2.1, "kinetic_energy_and_motion": "Sb 62%, Te 38%; stretches Sb–Te"}, {"frequency_cm-1": 169, "symmetry": "A1g", "allowed_in": "Raman", "gruneisen_parameter": 0.2, "slope_cm-1_per_GPa": 1.1, "kinetic_energy_and_motion": "Sb 65%, Te 35%; stretches Sb–Te"}, {"frequency_cm-1": 170, "symmetry": "A2u", "allowed_in": "infrared", "gruneisen_parameter": 0.26, "slope_cm-1_per_GPa": 1.5, "kinetic_energy_and_motion": "Sb 64%, Te 36%; stretches Sb–Te"}, {"frequency_cm-1": 179, "symmetry": "A1g", "allowed_in": "Raman", "gruneisen_parameter": -0.12, "slope_cm-1_per_GPa": -0.7, "kinetic_energy_and_motion": "Sb 98%; stretches Sb–Sb and Sb–Te"}], "bulk_modulus_GPa": 29, "percent_change_of_axes_for_1_percent_of_volume": {"a": 0.13, "c": 0.73}}, "structure": {"cell": {"a": 4.296, "c": 24.32}, "sites": [["Sb", "2c", 0, 0, 0.1301], ["Sb", "2d", "1/3", "2/3", 0.2919], ["Sb", "2d", "1/3", "2/3", 0.5315], ["Te", "2c", 0, 0, 0.3619], ["Te", "2d", "1/3", "2/3", 0.0607], ["Te", "2d", "1/3", "2/3", 0.7888]], "relaxed_in": "r²SCAN+rVV10", "starting_structure": "a calculated one from the Materials Project"}, "ground_state": {"method": "r²SCAN+rVV10", "program": "dft", "energy_above_hull_meV_per_atom": 2, "magnetic_order": "none"}, "notes_on_the_results": {"notes": ["If it's really a metal, free electrons largely hide the infrared lines.", "The lowest frequency is too near zero to tell whether the crystal would distort, since for such a vibration a real one under 20 cm⁻¹ can't be told from an imaginary one.", "A separate calculation of its harmonic spectrum, by frozen waves, found no imaginary mode at its own wavevectors.", "The remaining notes are on the crystal's structure and ground state.", "Learned potentials relaxed some other structures of this formula and put them higher, and DFT didn't calculate them, so one may still be lower.", "The ground state's bands, in r²SCAN+rVV10, touch or overlap only slightly, and that functional can close a real gap."]}, "run_times": {"this_property": ["r²SCAN+rVV10 relaxation in a fixed cell, 3 runs (12 atoms, 144 k-points): from 31 s (5 steps) to 35 s (1 step) on 4 vCPUs, summing to 98 s.", "r²SCAN+rVV10 relaxation in a fixed cell, 4 runs (12 atoms, 144 k-points, 4 steps): 12 to 13 s each on 16 vCPUs (AMD EPYC), summing to 49 s.", "r²SCAN+rVV10 finite-difference Γ-point phonons with their ground state, 3 runs (12 atoms, 288 k-points): 10 to 11 min each on 16 vCPUs (AMD EPYC), summing to 32 min.", "Together these used 8.9 vCPU-hours."]}}